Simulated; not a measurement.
{"formula": "Li4SnS4", "space_group": "Pnma", "property": "band gap", "method": {"name": "HSE06, without phonons or spin–orbit coupling, but for the values that name the coupling", "program": "dft", "known_error": "In our tests on 150 semiconductors to which it gave 1 to 4 eV, HSE06 missed the measured gap by 0.3 eV on average, and was up to about 1 eV too narrow in ionic ones."}, "notes": ["The change that spin–orbit coupling makes to the gap is from HSE06 made self-consistent with it."], "caution": "The crystal's structure or ground state is in some doubt; see the notes after the results.", "values": {"band_gap_eV": 3.48, "gap_type": "direct", "valence_top_at": "Γ", "conduction_bottom_at": "Γ", "least_direct_gap_eV": 3.48, "band_gap_with_spin_orbit_eV": 3.46, "least_direct_gap_with_spin_orbit_eV": 3.46}, "measured": ["Measured: band gap 3.54 eV (orthorhombic)."], "structure": {"cell": {"a": 14.254, "b": 7.89, "c": 6.349}, "sites": [["Li", "4a", 0, 0, 0], ["Li", "4c", 0.0911, 0.25, 0.3732], ["Li", "8d", 0.1775, 0.5041, 0.822], ["Sn", "4c", 0.4084, 0.25, 0.8578], ["S", "4c", 0.0692, 0.25, 0.7648], ["S", "4c", 0.418, 0.25, 0.2342], ["S", "8d", 0.1603, 0.0003, 0.2135]], "relaxed_in": "r²SCAN", "starting_structure": "a calculated one from the Materials Project"}, "ground_state": {"method": "r²SCAN", "program": "dft", "energy_above_hull_meV_per_atom": 0, "band_gap_eV": 2.87, "band_gap_with_spin_orbit_eV": 2.86, "magnetic_order": "none"}, "notes_on_the_results": {"notes": ["The remaining notes are on the crystal's structure and ground state.", "Learned potentials relaxed some other structures of this formula and put them higher, and DFT didn't calculate them, so one may still be lower."]}, "run_times": {"this_property": ["HSE06 single point with band energies (36 atoms, 18 k-points, bands at 6 k-points): 39 s on 32 vCPUs (AMD EPYC).", "HSE06 single point (36 atoms, 8 k-points): 16 s on 32 vCPUs (AMD EPYC).", "HSE06+SOC single point (36 atoms, 8 k-points): 96 s on 32 vCPUs (AMD EPYC).", "Together these used 81 vCPU-minutes."]}}